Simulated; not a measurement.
{"material": "amorphous Ta₄₂Hf₃₇Si₂₁ oxide", "family": "amorphous high-κ oxides", "design": {"base": "Ta", "second": "Hf", "second_percent": 37, "third": "Si", "third_percent": 21, "fourth": null, "fourth_percent": 0, "nitrogen": 0}, "nominal_atomic_percent": {"Hf": 11.53, "O": 68.85, "Si": 6.54, "Ta": 13.08}, "method": "One cell of this glass, which learned potentials quenched from the melt and DFT then relaxed. One cell's values scatter about the glass's. Springs kept the hot anions from pairing. So fast a quench leaves more disorder than a real glass has, and the composition may really crystallise or unmix. VASP then calculated the cells in r²SCAN+rVV10 at one k-point, without spin. A cell counts as relaxed if no force is over 0.15 eV/Å. A learned potential proposes how the ions follow a strain or a field, and directions in which it slides are pinned. That can leave one cell's modulus a fifth too high. The moduli are Voigt's averages, an upper bound. Neighbours are counted within 1.32 times the cation's usual distance to its three nearest anions, and their means are over the cations. The mean bond length averages each kind of bond's median. The formation energy is from the elements' crystals and molecules, whose runs had their own cutoff and k-meshes, with no correction. The electrons' responses are plain r²SCAN's. The spectrum is of independent electrons on a finer mesh, with the empty bands raised by HSE06's shift. Tauc's line is fitted where α is 30,000 to 200,000 per cm, and no gap is given where it ends well below the cells' lowest transitions. The index is at 633 nm, from ε∞ in a finite field, with that spectrum's dispersion.", "check_against_measurements": {"summary": "Against measurements on dense films and bulk glasses of oxides and oxynitrides, this method's mean error, and its root-mean-square error in a change, were: density 1% low and 5% (45 cases); Young's modulus 18% low and 21% (29 cases); index 1% high and 3% (34 cases); dielectric constant κ 3% low and 37% (76 cases); Tauc gap 13% low and 23% (31 cases, and 1 with no value). Over amorphous materials of all sorts, they were 1% high and 2% for 50 bond lengths, and 1% high and 13% for 53 coordination numbers. No formation energy or thermal conductivity was compared.", "properties": {"density": {"bar": "met", "least_change_taken_as_resolved": "12%"}, "Young's modulus": {"bar": "missed, with an error in a change of 21% (23% among films), against a bar of 11% and 64% for predicting no change", "least_change_taken_as_resolved": "26%"}, "refractive index": {"bar": "missed, with an error in a change of 4.1% among films, against a bar of 3.5% and 19% for predicting no change", "least_change_taken_as_resolved": "7%"}, "dielectric constant κ": {"bar": "missed, with an error in a change of 37% (45% among films), against a bar of 15% and 90% for predicting no change", "least_change_taken_as_resolved": "57%"}, "Tauc gap": {"bar": "missed, with an error in a change of 23%, against a bar of 9% and 39% for predicting no change", "least_change_taken_as_resolved": "26%"}, "mean bond length": {"bar": "missed, with an error in a change of 2.7% among films, against a bar of 2% and 22% for predicting no change", "least_change_taken_as_resolved": "4%"}, "mean coordination number": {"bar": "missed, with an error in a change of 13% (15% among films), against a bar of 10% and 69% for predicting no change", "least_change_taken_as_resolved": "17%"}}}, "atoms_in_the_cell": {"Hf": 11, "O": 66, "Si": 7, "Ta": 12}, "density_g_per_cm3": 6.542, "youngs_modulus_gpa": 83.556, "mean_coordination": 5.2, "mean_bond_length_angstrom": 1.94, "formation_energy_ev_per_atom": -3.225, "bulk_modulus_gpa": 59.531, "shear_modulus_gpa": 32.998, "failures": [], "structure_from_the_learned_potential": {"cubic_cell_side_angstrom": 11.136, "positions_angstrom": {"Hf": [[7.931, 1.889, 5.328], [9.204, 5.819, 8.838], [5.058, 9.406, 2.035], [10.726, 10.741, 4.094], [7.328, 5.015, 0.768], [8.905, 1.802, 8.609], [8.317, 9.779, 1.977], [10.732, 0.469, 0.852], [5.813, 9.214, 10.006], [3.888, 5.534, 5.508], [3.554, 8.033, 7.925]], "O": [[9.357, 3.777, 9.285], [4.085, 5.967, 3.605], [7.254, 1.597, 7.336], [3.33, 0.922, 9.829], [1.803, 7.319, 9.011], [8.137, 3.55, 4.336], [3.389, 8.819, 3.042], [2.687, 9.791, 8.299], [3.035, 6.056, 7.319], [0.732, 0.794, 2.779], [7.699, 1.482, 10.057], [4.603, 7.446, 9.714], [10.31, 1.523, 10.151], [3.065, 2.252, 3.782], [8.947, 9.496, 4.183], [5.827, 1.672, 0.601], [3.838, 5.964, 0.847], [6.716, 9.594, 0.693], [9.99, 5.351, 4.687], [4.297, 9.979, 0.111], [1.293, 3.558, 9.778], [10.323, 10.149, 2.19], [1.509, 4.328, 2.486], [0.698, 0.729, 5.474], [5.515, 6.319, 6.382], [5.934, 4.918, 2.123], [10.717, 5.01, 0.38], [0.581, 3.246, 4.598], [10.106, 7.73, 8.824], [8.822, 7.927, 1.605], [5.277, 9.278, 7.813], [9.404, 10.151, 11.007], [0.985, 1.223, 8.007], [0.314, 9.602, 9.235], [6.028, 1.707, 4.524], [3.532, 11.056, 4.96], [4.308, 0.171, 2.232], [3.434, 8.181, 5.905], [5.973, 11.105, 9.335], [4.549, 1.037, 6.971], [3.368, 5.041, 9.634], [1.837, 5.832, 5.064], [8.015, 3.214, 0.738], [5.939, 5.314, 10.483], [4.238, 3.582, 5.727], [0.132, 7.661, 11.112], [8.011, 6.122, 7.305], [9.195, 10.958, 8.109], [8.758, 5.398, 2.359], [0.038, 2.492, 1.176], [8.635, 6.181, 10.741], [5.547, 7.481, 1.903], [7.228, 8.238, 5.817], [9.258, 0.903, 4.421], [1.675, 3.663, 7.126], [8.339, 0.727, 1.441], [0.925, 9.309, 4.658], [0.129, 6.611, 2.689], [7.644, 8.74, 9.27], [7.062, 10.73, 5.841], [0.015, 5.498, 8.424], [1.234, 11.107, 11.059], [6.642, 9.664, 3.41], [2.851, 2.129, 1.095], [7.452, 6.02, 4.634], [9.744, 2.45, 6.713]], "Si": [[7.47, 9.493, 4.853], [7.47, 1.715, 0.481], [4.438, 5.905, 10.465], [0.47, 8.0, 9.56], [7.06, 6.643, 6.077], [4.802, 6.074, 2.18], [8.552, 5.057, 3.965]], "Ta": [[9.309, 9.555, 9.285], [0.456, 2.311, 6.329], [5.955, 11.13, 7.49], [1.794, 0.045, 9.207], [4.32, 1.79, 5.127], [2.768, 9.393, 4.662], [0.602, 5.184, 3.947], [4.158, 0.841, 0.503], [10.843, 3.384, 10.629], [10.146, 6.685, 1.2], [1.835, 5.009, 8.446], [1.694, 2.451, 2.527]]}}, "structure_relaxed_by_dft": {"cubic_cell_side_angstrom": 11.099, "positions_angstrom": {"Hf": [[7.906, 1.873, 5.302], [9.165, 5.801, 8.818], [5.029, 9.367, 2.017], [10.697, 10.674, 4.074], [7.311, 5.02, 0.793], [8.875, 1.802, 8.571], [8.279, 9.753, 1.974], [10.7, 0.457, 0.85], [5.797, 9.196, 9.965], [3.869, 5.538, 5.496], [3.558, 7.99, 7.892]], "O": [[9.311, 3.765, 9.254], [4.057, 5.97, 3.595], [7.219, 1.625, 7.309], [3.331, 0.942, 9.784], [1.81, 7.29, 8.989], [8.113, 3.531, 4.301], [3.366, 8.774, 3.015], [2.687, 9.763, 8.256], [3.039, 6.017, 7.316], [0.716, 0.773, 2.763], [7.678, 1.486, 10.022], [4.591, 7.414, 9.681], [10.281, 1.512, 10.114], [3.031, 2.2, 3.777], [8.922, 9.449, 4.178], [5.819, 1.705, 0.625], [3.82, 5.956, 0.844], [6.69, 9.578, 0.685], [9.955, 5.338, 4.695], [4.27, 9.949, 0.106], [1.296, 3.515, 9.754], [10.289, 10.088, 2.172], [1.506, 4.347, 2.46], [0.721, 0.707, 5.438], [5.483, 6.324, 6.399], [5.895, 4.863, 2.126], [10.688, 5.008, 0.392], [0.579, 3.223, 4.536], [10.081, 7.689, 8.788], [8.76, 7.902, 1.597], [5.256, 9.263, 7.787], [9.366, 10.12, 10.961], [0.954, 1.23, 7.972], [0.308, 9.583, 9.175], [6.012, 1.696, 4.483], [3.555, 10.981, 4.965], [4.317, 0.174, 2.233], [3.434, 8.099, 5.868], [5.96, 11.087, 9.316], [4.508, 1.074, 6.969], [3.372, 4.995, 9.61], [1.823, 5.835, 5.076], [8.03, 3.226, 0.731], [5.936, 5.291, 10.453], [4.236, 3.589, 5.677], [0.138, 7.673, 11.079], [7.985, 6.084, 7.278], [9.142, 10.921, 8.056], [8.737, 5.395, 2.362], [0.022, 2.483, 1.183], [8.62, 6.175, 10.719], [5.566, 7.442, 1.889], [7.209, 8.219, 5.823], [9.236, 0.887, 4.394], [1.679, 3.637, 7.074], [8.328, 0.732, 1.435], [0.915, 9.245, 4.66], [0.126, 6.635, 2.699], [7.617, 8.678, 9.243], [7.044, 10.714, 5.821], [0.017, 5.455, 8.425], [1.25, 11.053, 11.024], [6.603, 9.625, 3.41], [2.832, 2.125, 1.109], [7.403, 5.996, 4.626], [9.705, 2.447, 6.672]], "Si": [[7.442, 9.463, 4.842], [7.457, 1.731, 0.483], [4.432, 5.883, 10.431], [0.477, 7.983, 9.521], [7.027, 6.627, 6.072], [4.787, 6.048, 2.175], [8.521, 5.045, 3.965]], "Ta": [[9.277, 9.52, 9.239], [0.455, 2.29, 6.287], [5.928, 0.028, 7.466], [1.795, 0.053, 9.168], [4.311, 1.783, 5.107], [2.761, 9.338, 4.647], [0.603, 5.188, 3.935], [4.148, 0.863, 0.505], [10.796, 3.378, 10.599], [10.117, 6.688, 1.198], [1.839, 4.96, 8.428], [1.653, 2.459, 2.539]]}}, "run_times": ["melt and quench on the learned potential PET-MAD-S 1.6 (with VASP's single points, to correct its pressure), 6 runs (96 to 103 atoms): 7,653 to 12,889 s each on 4 vCPUs (AMD EPYC).", "r²SCAN+rVV10 relaxation in VASP, 6 runs (96 to 103 atoms): 261 to 675 s each on 16 vCPUs (AMD EPYC, Intel Xeon).", "r²SCAN response to a field in VASP, 4 runs (96 to 103 atoms): 1,162 to 1,988 s each on 16 vCPUs (AMD EPYC, Intel Xeon).", "r²SCAN+rVV10 force constants in VASP, 4 runs (96 to 103 atoms): 448 to 1,617 s each on 16 vCPUs (AMD EPYC, Intel Xeon).", "r²SCAN+rVV10 elastic constants in VASP, 6 runs (96 to 103 atoms): 800 to 1,306 s each on 16 vCPUs (AMD EPYC, Intel Xeon).", "HSE06 levels in VASP, 4 runs (96 to 103 atoms): 211 to 285 s each on 16 vCPUs (AMD EPYC, Intel Xeon).", "r²SCAN optical spectrum in VASP, 4 runs (96 to 103 atoms): 433 to 867 s each on 16 vCPUs (AMD EPYC, Intel Xeon).", "r²SCAN response to a field in VASP (again, by damped steps, as the Born charges had missed their sum rule) (96 atoms): 1,661 s on 16 vCPUs (Intel Xeon)."]}